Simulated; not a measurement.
{"formula": "Mg3CdTe4", "space_group": "P-43m", "property": "a dopant's or impurity's charge states, levels and formation energy", "of": {"defect": "Ag on Mg's site"}, "series": ["Guests on Mg's site in Mg3CdTe4 (P-43m)", "Ag on Mg's site in different crystals"], "results": {"r²SCAN+rVV10": {"method": {"name": "r²SCAN+rVV10 supercell at one k-point, searched from several starting structures in PBEsol, corrected for its size, and set against HSE06's band edges, with the energies of the states that are stable or nearly so from a larger supercell of 96 atoms", "program": "VASP 6.6.1 for the supercells and the alignment of the band edges, and our DFT code for the host's permittivities, gap in HSE06 and competing phases, with our own scripts for the search, the relaxations and the size correction", "known_error": "As it's run here, against 33 measured levels of 4d and 5d metals on a site (21 in Si or Ge), this method was 0.18 eV off on average, or 14% of the gap (35% at worst), and mostly too high, where guessing mid-gap is 26% off. Any that it didn't find in the gap (5) count as at its edge. That passed our mark. As it's run here, 23 levels of single acceptors were 0.20 eV from measured ones on average, or 48% of their mean depth, and mostly too deep. It gave no value for 1 more, which may be the harder ones. The tests of the method as it's run here weren't blind: the calculation, and our rules for which values count, were refined after results on those cases had been seen, though nothing was fitted to them. With earlier builds and no larger supercell, a blind test missed our pass mark on 15 acceptors, whose depths were 0.20 eV from measured ones on average (75% of the mean depth), and mostly too large. Localised holes have come out as much as 0.8 eV too deep, which for Zn in Ga₂O₃ was 108% of the measured depth. Formation energies were checked only for 8 interstitial 3d metals in Si, and were 0.43 eV (16%) from measured ones on average, and mostly too low.", "formation_energies": "They are VASP's, all raised by 0.01 eV, which is our DFT code's difference from it on single points at a charge of −1, each with its own elements. That is because VASP's PAW files here are lighter."}, "values": {"host_band_gap_in_HSE06_eV": 2.75, "stable_charges": [1, 0, -1], "transition_levels": [{"charges": "+1/0", "above_valence_band_eV": null, "below_conduction_band_eV": null}, {"charges": "0/-1", "rests_on": "the carrier's orbital in the distorted cell without it, which avoids self-interaction", "above_valence_band_eV": 0.88, "below_conduction_band_eV": 1.88, "kind": "hole localised at the defect"}], "formation_energy_with_fermi_level_at_valence_band_top_eV": {"+2": 1.31, "+1": 0.73, "0": 0.9, "-1": 1.78}, "formation_energy_with_fermi_level_in_mid_gap_eV": 0.4, "growth_for_these_energies": {"favours_the_defect": "most", "chemical_potentials_from_elements_at_0_K_eV": {"Ag": -0.08, "Mg": -1.96}, "in_equilibrium_with": ["solid Ag₂Te from the Materials Project", "solid MgTe₂ from the Materials Project", "solid MgTe from the Materials Project"]}, "unpaired_electrons": {"+1": null, "0": 1, "-1": 0}}, "bader_charges": {"method": "Bader's partition of r²SCAN+rVV10's density in our DFT code, on VASP's structures and spins, in units of e. They are usually much smaller than formal charges.", "by_the_cell's_charge": {"+1": {"guest": 0.19, "atom_that_it_replaces": 1.6, "nearest_neighbours": [{"element": "Te", "count": 4, "mean_charge": -0.91, "in_the_perfect_crystal": -1.36}]}, "−1": {"guest": 0.15, "atom_that_it_replaces": 1.6, "nearest_neighbours": [{"element": "Te", "count": 4, "mean_charge": -1.13, "in_the_perfect_crystal": -1.36}]}}}, "second_code": {"method": "Our DFT code repeated the stable states in r²SCAN+rVV10 as single points on VASP's structures and spins, with its own PAW files and its own energies of the elements. It then searched each for a lower electronic state, with the spin free and the atoms held. The structures, the band edges, any change in a larger supercell and any hydrogen-like estimate are taken from the first calculation, so those aren't checked. For a localised carrier only the closed shell at its structure was repeated, since its energy is taken from that.", "levels_above_valence_band": {"(0/−1)": {"VASP_eV": 0.88, "dft_eV": 0.87, "difference_as_percent_of_the_gap": -0.2}}, "formation_energy_from_the_elements_in_mid_gap": {"VASP_eV": 2.28, "dft_eV": 2.29, "difference_as_percent": 0.3}, "search_by_charge": {"+1": "It found no state more than 0.05 eV lower.", "−1": "It found no state more than 0.05 eV lower."}}}, "HSE06": {"method": {"name": "HSE06 supercell at one k-point, with the atoms relaxed from where r²SCAN+rVV10 left them after a search in PBEsol, and also from where the other hybrid did, and corrected for its size, with r²SCAN+rVV10's changes of energy in a larger supercell of 96 atoms", "program": "Our DFT code, after the semilocal runs in VASP 6.6.1, with our own scripts for the search, the relaxations and the size correction", "known_error": "As it's run here, against 33 measured levels of 4d and 5d metals on a site (21 in Si or Ge), this method was 0.12 eV off on average, or 10% of the gap (32% at worst), and mostly too high, where guessing mid-gap is 26% off. Any that it didn't find in the gap (6) count as at its edge. That passed our mark. As it's run here, 22 levels of single acceptors were 0.12 eV from measured ones on average, or 29% of their mean depth. It gave no value for 2 more, which may be the harder ones. The tests of the method as it's run here weren't blind: the calculation, and our rules for which values count, were refined after results on those cases had been seen, though nothing was fitted to them. It usually binds a localised hole less deeply than the study in r²SCAN does."}, "values": {"host_band_gap_eV": 2.75, "stable_charges": [1, 0, -1], "transition_levels": [{"charges": "+1/0", "above_valence_band_eV": 0.13, "below_conduction_band_eV": 2.62}, {"charges": "0/-1", "above_valence_band_eV": 0.55, "below_conduction_band_eV": 2.2}], "capture_of_a_carrier": {"charge_before": 0, "captures": "electron", "zero_phonon_line_eV": 2.2, "relaxation_energy_eV": 0.22, "mean_phonon_energy_meV": 21, "huang_rhys_factor": 10.5, "classical_barrier_to_nonradiative_capture_eV": 4.54, "emission_peak_if_radiative_eV": 1.99, "emission_width_at_300_K_eV": 0.26}}}, "DD-RSH-CAM": {"method": {"name": "DD-RSH-CAM supercell at one k-point, with the atoms relaxed from where r²SCAN+rVV10 left them after a search in PBEsol, and corrected for its size, with r²SCAN+rVV10's changes of energy in a larger supercell of 96 atoms", "program": "Our DFT code, after the semilocal runs in VASP 6.6.1, with our own scripts for the search, the relaxations and the size correction", "known_error": "As it's run here, against 31 measured levels of 4d and 5d metals on a site (21 in Si or Ge), this method was 0.17 eV off on average, or 13% of the gap (32% at worst), and mostly too high, where guessing mid-gap is 25% off. Any that it didn't find in the gap (6) count as at its edge. That passed our mark. It gave no value for 2 more. As it's run here, 20 levels of single acceptors were 0.53 eV from measured ones on average, or 122% of their mean depth, and mostly too deep. We count that as a miss. It gave no value for 4 more, which may be the harder ones. The tests of the method as it's run here weren't blind: the calculation, and our rules for which values count, were refined after results on those cases had been seen, though nothing was fitted to them. Localised holes have come out over 1 eV too deep, which for Li in MgO is over 150% of the measured depth."}, "values": {"host_band_gap_eV": 3.35, "stable_charges": [1, 0, -1], "transition_levels": [{"charges": "+1/0", "above_valence_band_eV": 0.37, "below_conduction_band_eV": 2.99}, {"charges": "0/-1", "above_valence_band_eV": 0.73, "below_conduction_band_eV": 2.63}]}}}, "formation_energy_from_the_elements_in_mid_gap": {"about": "The guest comes from its element at 0 K, and any atom that it replaces returns to its own, so no compound limits their chemical potentials. The Fermi level is in the middle of HSE06's gap, and each method has its own lowest charge there. The elements have r²SCAN's structures and magnetic orders in each method, but for weak moments and moves worth under 0.05 eV, and any change that r²SCAN found in a larger supercell is added in each. Unless it's noted otherwise, the r²SCAN and rev-vdW-DF2 values are VASP's, shifted by our DFT code's difference from it on single points in r²SCAN. The HSE06 value comes from the same code and supercells as its levels, with no dispersion forces. The rev-vdW-DF2 value comes from single points in VASP on r²SCAN's structures and spins, at each charge within 0.5 eV of the lowest in r²SCAN. HSE06's and rev-vdW-DF2's formation energies haven't been checked against measurements.", "r²SCAN+rVV10": {"program": "VASP, shifted towards our DFT code", "charge": -1, "energy_eV": 2.29}, "HSE06": {"program": "our DFT code", "charge": -1, "energy_eV": 1.97, "by_charge_with_fermi_level_at_valence_band_top_eV": {"+1": 2.67, "0": 2.8, "−1": 3.35}}, "rev-vdW-DF2": {"program": "VASP, shifted towards our DFT code", "charge": -1, "energy_eV": 2.09}, "agreement": {"on_the_sign": "they agree", "spread_eV": 0.32, "spread_as_percent_of_the_mean_size": 15}}, "explaining_quantities": {"about": "These are for the first supercell, and the charges that came out stable, except those whose energy is only an estimate. Each functional relaxes from the last one's structure, and stops once it's predicted to gain under 8 meV more (16 in r²SCAN, after its first step), so distances may be a few hundredths of an Å off its own minimum, or still the last one's. One k-point can split bonds that should be equal, by as much as 6% for a soft centre in a narrow gap, and so a splitting of that size doesn't show a real distortion. A guest's move off its site may be false too. Orbitals are Kohn–Sham ones at the supercell's one k-point, which misses the band edges, and count from that functional's own valence-band top with no correction for the cell's charge, so they aren't transition levels. The nearest atoms needn't all be bonded.", "host_band_edges_on_r²SCAN+rVV10's_structure_with_the_mean_potentials_aligned": {"r²SCAN+rVV10": {"valence_band_top_eV": 0.0, "conduction_band_bottom_eV": 2.4}, "HSE06": {"valence_band_top_eV": -0.29, "conduction_band_bottom_eV": 2.46}}, "host_static_permittivity_in_r²SCAN_principal_values": [7.9, 7.9, 7.9], "r²SCAN+rVV10": {"moments_and_shares": "within VASP's atomic spheres", "nearest_atoms_of_the_replaced_atom_Å": {"Te": [2.79, 2.78, 2.79, 2.79]}, "by_charge": {"+1": {"is_settled": false, "nearest_atoms_Å": {"Te": [2.74, 2.75, 2.78, 2.79]}, "guest_off_its_site_Å": 0.09, "largest_move_of_a_host_atom_Å": 0.1, "the_cell's_moment_μB": 2, "moment_on_the_guest_μB": 0.19, "highest_filled_orbital": {"eV": -0.18, "percent_on_the_guest": 11}, "lowest_empty_orbital": {"eV": 0.05, "percent_on_the_guest": 18}}, "0": {"nearest_atoms_Å": {"Te": [2.77, 2.78, 2.78, 2.78]}, "guest_off_its_site_Å": 0.02, "largest_move_of_a_host_atom_Å": 0.13, "percent_of_the_trapped_carrier_on_the_guest": 30}, "-1": {"nearest_atoms_Å": {"Te": [2.79, 2.79, 2.79, 2.8]}, "guest_off_its_site_Å": 0.01, "largest_move_of_a_host_atom_Å": 0.06, "the_cell's_moment_μB": 0, "highest_filled_orbital": {"eV": 0.33, "percent_on_the_guest": 28}, "lowest_empty_orbital": {"eV": 3.23, "percent_on_the_guest": 0}}}}, "HSE06": {"moments_and_shares": "Hirshfeld's and Voronoi's, in our DFT code", "nearest_atoms_of_the_replaced_atom_Å": {"Te": [2.79, 2.78, 2.79, 2.79]}, "by_charge": {"+1": {"nearest_atoms_Å": {"Te": [2.75, 2.76, 2.79, 2.8]}, "guest_off_its_site_Å": 0.09, "largest_move_of_a_host_atom_Å": 0.11, "the_cell's_moment_μB": 2, "moment_on_the_guest_μB": 0.24, "highest_filled_orbital": {"eV": -0.21, "percent_on_the_guest": 6}, "lowest_empty_orbital": {"eV": 0.34, "percent_on_the_guest": 13}}, "0": {"no_atom_moved_in_this_functional": true, "nearest_atoms_Å": {"Te": [2.77, 2.77, 2.78, 2.78]}, "guest_off_its_site_Å": 0.02, "largest_move_of_a_host_atom_Å": 0.12, "the_cell's_moment_μB": 1, "moment_on_the_guest_μB": 0.15, "highest_filled_orbital": {"eV": 0.03, "percent_on_the_guest": 11}, "lowest_empty_orbital": {"eV": 0.53, "percent_on_the_guest": 16}}, "-1": {"no_atom_moved_in_this_functional": true, "nearest_atoms_Å": {"Te": [2.79, 2.79, 2.79, 2.8]}, "guest_off_its_site_Å": 0.01, "largest_move_of_a_host_atom_Å": 0.06, "the_cell's_moment_μB": 0, "highest_filled_orbital": {"eV": 0.25, "percent_on_the_guest": 15}, "lowest_empty_orbital": {"eV": 3.68, "percent_on_the_guest": 0}}}}, "DD-RSH-CAM": {"moments_and_shares": "Hirshfeld's and Voronoi's, in our DFT code", "nearest_atoms_of_the_replaced_atom_Å": {"Te": [2.78, 2.78, 2.78, 2.78]}, "by_charge": {"+1": {"nearest_atoms_Å": {"Te": [2.77, 2.78, 2.82, 2.83]}, "guest_off_its_site_Å": 0.09, "largest_move_of_a_host_atom_Å": 0.13, "the_cell's_moment_μB": 2, "moment_on_the_guest_μB": 0.2, "highest_filled_orbital": {"eV": -0.21, "percent_on_the_guest": 6}, "lowest_empty_orbital": {"eV": 0.81, "percent_on_the_guest": 12}}, "0": {"nearest_atoms_Å": {"Te": [2.79, 2.8, 2.8, 2.8]}, "guest_off_its_site_Å": 0.02, "largest_move_of_a_host_atom_Å": 0.12, "the_cell's_moment_μB": 1, "moment_on_the_guest_μB": 0.12, "highest_filled_orbital": {"eV": 0.04, "percent_on_the_guest": 10}, "lowest_empty_orbital": {"eV": 0.96, "percent_on_the_guest": 14}}, "-1": {"nearest_atoms_Å": {"Te": [2.82, 2.82, 2.82, 2.83]}, "guest_off_its_site_Å": 0.0, "largest_move_of_a_host_atom_Å": 0.05, "the_cell's_moment_μB": 0, "highest_filled_orbital": {"eV": 0.2, "percent_on_the_guest": 12}, "lowest_empty_orbital": {"eV": 4.32, "percent_on_the_guest": 0}}}}}, "structure": {"host": {"relaxed_in": "r²SCAN+rVV10", "relaxed_by": "our DFT code", "cell": {"a": 6.458}, "sites": [["Mg", "3c", 0, 0.5, 0.5], ["Cd", "1a", 0, 0, 0], ["Te", "4e", 0.2529, 0.2529, 0.2529]], "starting_structure": "an ordered model of a disordered alloy, made by putting other elements into a structure from the Materials Project or the Crystallography Open Database and relaxing it with the learned potential PET-OMat"}, "defect_in_r²SCAN+rVV10": {"supercell_vectors_Å": [[6.458, -6.458, 6.458], [6.458, -6.458, -6.458], [6.458, 12.917, 0.0]], "the_16_nearest_atoms_from_the_guest_by_charge_Å": {"+1, not settled": [["Te", 1.71, -1.58, -1.45], ["Te", -1.71, 1.61, -1.44], ["Te", -1.67, -1.51, 1.63], ["Te", 1.66, 1.54, 1.62], ["Cd", -0.04, -3.17, -3.08], ["Cd", 0.04, 3.19, -3.08], ["Mg", -3.27, -0.01, -3.12], ["Mg", 3.28, 0.03, -3.12], ["Cd", 0.0, -3.18, 3.26], ["Cd", -0.01, 3.2, 3.26], ["Mg", -3.27, -3.21, 0.05], ["Mg", 3.27, 3.23, 0.04], ["Mg", 3.3, -3.27, 0.12], ["Mg", 3.26, -0.04, 3.31], ["Mg", -3.29, 3.29, 0.12], ["Mg", -3.27, 0.06, 3.32]], "0": [["Te", 1.66, -1.65, -1.49], ["Te", -1.7, 1.64, -1.46], ["Te", 1.63, 1.67, 1.52], ["Te", -1.7, -1.61, 1.51], ["Mg", 3.19, 0.01, -3.12], ["Cd", -0.02, -3.19, 3.15], ["Cd", -0.01, 3.21, -3.13], ["Mg", 3.18, 0.03, 3.17], ["Cd", -0.01, -3.2, -3.14], ["Mg", -3.22, -0.02, -3.13], ["Mg", -3.23, 0.02, 3.18], ["Cd", 0.0, 3.23, 3.18], ["Mg", 3.26, 3.29, 0.0], ["Mg", 3.28, -3.29, 0.02], ["Mg", -3.3, -3.27, -0.02], ["Mg", -3.32, 3.32, 0.05]], "-1": [["Te", -1.65, 1.59, -1.59], ["Te", 1.64, -1.6, -1.6], ["Te", 1.64, 1.6, 1.6], ["Te", -1.65, -1.6, 1.6], ["Cd", 0.02, 3.19, 3.2], ["Cd", -0.03, -3.21, 3.2], ["Mg", 3.2, 3.21, 0.02], ["Mg", 3.2, 0.01, 3.22], ["Cd", -0.06, 3.2, -3.22], ["Mg", 3.21, -3.22, -0.03], ["Mg", 3.2, -0.04, -3.22], ["Mg", -3.21, -0.03, 3.22], ["Mg", -3.22, 3.21, -0.03], ["Mg", -3.21, -3.22, 0.03], ["Mg", -3.21, 0.02, -3.22], ["Cd", 0.05, -3.22, -3.22]]}}}, "notes": {"on all the methods": ["Charges from +3 to −3 were calculated, in a supercell of 48 atoms whose images lie 11.2 Å apart. There, at one mean-value k-point, away from Γ, VASP relaxed 37 defect structures with PBEsol, and then, with r²SCAN+rVV10, the best at each charge that the defect held. A relaxation stops, often at its first step in the second functional, once it is predicted to gain under 4 meV more in the first or 8 meV in the second (16 after its first step), and that gain is counted. One that runs out of steps may have up to 50 meV left. The size correction (after Kumagai and Oba) uses a static permittivity of 7.9. Of the structures in PBEsol, 12 began from random distortions, at charges of +1, 0 and −1. Where PBEsol left other forms near the best there, the lowest few were relaxed in r²SCAN+rVV10 too. That stage found no clearly lower state that is counted.", "Only the nearest neighbours are listed, so longer bonds may be left out.", "Every value leaves out spin–orbit coupling, which in r²SCAN+rVV10 narrows the host's gap by 0.26 eV (11%).", "The host was relaxed with its symmetry kept. On a coarser k-mesh that both codes took, VASP's gap with the supercell's PAW files differs from our DFT code's in HSE06 by −0.081 eV (−3.0%), and in DD-RSH-CAM by −0.085 eV (−2.5%). The conduction-band bottom is set by our DFT code's gap, so depths below it from VASP's cells would change by as much against VASP's own.", "DD-RSH-CAM's share of exact exchange comes from the electronic permittivity in r²SCAN, and wasn't made self-consistent. Fitted to the screening in the random-phase approximation on r²SCAN's bands, its inverse range is 1.11 Å⁻¹.", "The search can still miss a lower structure. In 91 settled defects of a random sample, twelve further random starting structures at each charge that they held lowered the least energy at some Fermi level by over 0.1 eV in 11, in r²SCAN's first supercell. The median of those falls was 0.4 eV (17% of the gap), and the largest 1.9 eV. Counting unstable charges too, 27 of 424 states fell by over 0.1 eV. This record's values include no such further random structures.", "To scale any error here, 0.1 eV is 3.6% of this crystal's gap in HSE06. The tests and other runs of ours that the methods' notes cite mostly used earlier builds of the programs."], "on r²SCAN+rVV10": ["Aligned by the mean electrostatic potential, HSE06's valence-band top lies 0.29 eV below r²SCAN+rVV10's, and its conduction-band bottom 0.06 eV above r²SCAN+rVV10's, whose gap is 2.40 eV with the supercell's settings. Unless it is said below, a deep level stays put while those edges move, so its depth changes by that edge's shift.", "With r²SCAN+rVV10, VASP also relaxed the states that are stable or nearly so in a larger supercell, of 96 atoms whose images lie 15.8 Å apart, and corrected them likewise. That changed their energies by −0.11 eV at +1, −0.02 eV at 0, −0.01 eV at 0 with the hole trapped and 0.00 eV at −1. The results include those changes, while the structures and the relaxation that follows a capture are the first cell's. Any other charge takes the change of the nearest one that was repeated without a trapped carrier. Counting from the valence-band top, the first cell alone gave (+1/0) unsettled at 0.06 eV; (0/−1) at 0.87 eV.", "The level (+1/0) isn't settled, since if the localised hole comes out too deep, it comes out too near the valence band. The crossing (+1/−1) doesn't depend on that, and lies 0.52 eV above the valence-band top. At the level (0/−1) the hole is localised on and around one Ag (one with 4 Te neighbours). Its energy is taken from the orbital that it empties, in the distorted cell with that orbital filled, since r²SCAN would spread it out, and moves with the valence-band top from r²SCAN to HSE06.", "At a charge of −1, it has 4 Te at 2.79 Å, where Mg had 4 Te at 2.79 Å. At a charge of +1, with two unpaired electrons and 72% of the atoms' spin on four Te and one Ag, it has 4 Te at 2.74 to 2.79 Å, where Mg had 4 Te at 2.79 Å. At a charge of 0 the defect has the localised hole. 30% of its orbital is on one Ag, with 51% in all on four Te nearby. The Ag's 4 bonds to Te, of 2.79 Å, shorten by 0.02 Å.", "These energies put the crystal 1 meV per atom above its competing phases of other formulas, which is within the functional's error, so it is taken as level with them, which narrows the chemical potentials' range or fixes them.", "The following capture's numbers are only for information, and aren't settled, since the carrier is loosely trapped, and in an earlier test in GaN such a one's emission came out 0.8 eV too low, or 23% of its gap. At a charge of 0 the defect can capture an electron from the conduction-band bottom, which frees 1.88 eV. The atoms then move, by 4.5 amu^½ Å in mass-weighted distance, and give 0.21 eV to phonons, so the emission peaks at 1.66 eV. Of that relaxation, 0.09 eV is the correction for the cell's size, mostly for the ions' polarisation beyond it. The motion and its forces are only those within the cell. By the forces that set off that motion, the phonons' mean energy is 19 meV, and so the Huang–Rhys factor is 11. That makes the band 0.15 eV wide at half its height in the cold, and 0.25 eV at 300 K. The two states' parabolas cross 3.2 eV up, which is the classical barrier to capture without light. Any error in HSE06's gap passes into these energies.", "Where Ag has a partly filled d or f shell, its levels are less sure, since r²SCAN misplaces such a shell. The spin isn't settled, since in the first supercell, with no unpaired electrons the charge of +1 lies only about 0.06 eV higher than with two.", "These numbers aren't settled, and are only for information. With the Fermi level at the valence-band top, the formation energy came out at 2.13 eV at a charge of +3. Counted from the valence-band top, the runs put the level (+1/0) at 0.17 eV.", "With the Fermi level less than 0.98 eV below the conduction-band bottom its energy is below zero, so it would form until it had pushed the Fermi level back.", "At a charge of +2, where it isn't stable, the last carriers may be the band's own, which only so small a cell holds near the defect. In GaN, two holes that spread as far over their neighbours as this one still came out about 0.2 eV too deep, or 6% of its gap, in the larger supercell. HSE06 often makes so wide a gap too narrow, by a few tenths of an eV or, in the widest, by over 2 eV, so levels may lie further from one edge or both than is given, and one just inside the true gap may be missed. The edges' error also passes into the formation energies of charged states, and of those with a shallow or localised carrier.", "The chemical potentials rest on energies at 0 K in r²SCAN+rVV10, by our DFT code, of the elements, the host and any competing phases, each relaxed within its symmetry and searched for lower magnetic states in small cells. Those phases were picked from lists of known and predicted crystals by earlier calculations and learned potentials' estimates, so one may have been missed. Unmeasured cells that seem to be only the host with a little of the guest weren't counted."], "on HSE06": ["Our DFT code then relaxed the perfect cell and eight of the defect's structures in HSE06, on the same lattice but without dispersion forces. The perfect cell's atoms hardly moved. The valence-band top and the gap of 2.75 eV are HSE06's by our DFT code for the crystal's own cell, whose atoms were relaxed likewise, but on a k-mesh and with its symmetry kept. That hardly changed the gap.", "At each structure's end our DFT code searched for a lower electronic state, with the net spin free. The atoms were held in that search, so it can miss a state that is lower only once they have moved. For the states that count it found none more than 0.03 eV lower.", "At a charge of +3 the defect was also relaxed from the structure and spin that it has in DD-RSH-CAM, which gave the state that counts, whose gain on relaxing is from there.", "With r²SCAN+rVV10, VASP also relaxed the states that are stable or nearly so in a larger supercell, of 96 atoms whose images lie 15.8 Å apart, and corrected them likewise. That changed their energies by −0.11 eV at +1, −0.01 eV at 0 and 0.00 eV at −1. HSE06 wasn't run in that cell, and its energies at those charges are given the same changes. Any other charge takes the change of the nearest one that was repeated without a trapped carrier. Where its own hole is spread and not trapped, that state takes the change of the one without it.", "As the Fermi level rises through the gap, the defect's charge goes from +1 to 0, then −1. (+1/0) lies 0.13 eV above the valence-band top and 2.62 eV below the conduction-band bottom. (0/−1) lies 0.55 eV above the valence-band top and 2.20 eV below the conduction-band bottom.", "Counting from the valence-band top, the study from r²SCAN+rVV10's energies, in the same gap, has (+1/0) unsettled at 0.17 eV; (0/−1) at 0.88 eV. That study's energy at a charge of 0 isn't plain r²SCAN's, whose self-interaction tends to spread a carrier. The trapped hole's energy is taken from its orbital, as calculated in the same structure without that carrier.", "At a charge of −1, it has 4 Te at 2.79 Å, where Mg had 4 Te at 2.79 Å. At a charge of 0, with one unpaired electron and 74% of the atoms' spin on four Te and one Ag, it has 4 Te at 2.78 Å, where Mg had 4 Te at 2.79 Å. At a charge of +1, with two unpaired electrons and 72% of the atoms' spin on four Te and one Ag, it has 4 Te at 2.75 to 2.80 Å, where Mg had 4 Te at 2.79 Å.", "The defect's own relaxation in HSE06 gained 0.01 eV at +3, 0.01 eV at +2, 0.01 eV at +1, 0.00 eV at 0 and 0.00 eV at −1. With self-interaction taken out, the study in r²SCAN traps a hole 0.88 eV from the valence-band top, at a charge of 0. Methods can differ by half an eV or more on such a carrier, even on one structure.", "At a charge of 0 the defect can capture an electron from the conduction-band bottom, which frees 2.20 eV. The atoms then move, by 4.2 amu^½ Å in mass-weighted distance, and give 0.22 eV to phonons, so the emission peaks at 1.99 eV. Of that relaxation, 0.09 eV is the correction for the cell's size, mostly for the ions' polarisation beyond it. The motion and its forces are only those within the cell. By the forces that set off that motion, the phonons' mean energy is 21 meV, and so the Huang–Rhys factor is 10. That makes the band 0.16 eV wide at half its height in the cold, and 0.26 eV at 300 K. The two states' parabolas cross 4.5 eV up, which is the classical barrier to capture without light. Any error in HSE06's gap passes into these energies. Stiff modes rule the phonons' mean energy, so the Huang–Rhys factor is a lower bound. This isn't the light of a transition within Ag's own d or f shells, which wasn't calculated. This hybrid's light, as it's calculated here, wasn't checked against measurement.", "Where Ag has a partly filled d or f shell, its levels are less sure, since its starting structures and spins come from semilocal functionals, and a hybrid too can misplace such a shell.", "HSE06 often makes so wide a gap too narrow, by a few tenths of an eV or, in the widest, by over 2 eV, so levels may lie further from one edge or both than is given, and one just inside the true gap may be missed.", "The search can miss holes that are trapped on separate anions, and the hybrid was given a further start for them only where its notes say so, on one choice of atoms. So a state with several holes may lie lower than any here, by some tenths of an eV or more, which would move or add levels on the valence band's side."], "on DD-RSH-CAM": ["Our DFT code then relaxed the perfect cell and nine of the defect's structures in DD-RSH-CAM, on the same lattice but without dispersion forces. The perfect cell's atoms moved by up to 0.01 Å, which gained 0.00 eV, and the defect's structures were given the same moves beforehand. The valence-band top and the gap of 3.36 eV are DD-RSH-CAM's by our DFT code for the crystal's own cell, whose atoms were relaxed likewise, but on a k-mesh and with its symmetry kept. That narrowed the gap by 0.01 eV. DD-RSH-CAM's share of exact exchange falls from 100% at short range to 18% at long range, which is the inverse of the crystal's electronic permittivity, and is half way between at 0.4 Å.", "At each structure's end our DFT code searched for a lower electronic state, with the net spin free. The atoms were held in that search, so it can miss a state that is lower only once they have moved. For the states that count it found none more than 0.03 eV lower.", "With r²SCAN+rVV10, VASP also relaxed the states that are stable or nearly so in a larger supercell, of 96 atoms whose images lie 15.8 Å apart, and corrected them likewise. That changed their energies by −0.11 eV at +1, −0.01 eV at 0 and 0.00 eV at −1. DD-RSH-CAM wasn't run in that cell, and its energies at those charges are given the same changes. Any other charge takes the change of the nearest one that was repeated without a trapped carrier. Where its own hole is spread and not trapped, that state takes the change of the one without it.", "Counting from the valence-band top, the study from r²SCAN+rVV10's energies, in HSE06's gap of 2.8 eV, has (+1/0) unsettled at 0.17 eV; (0/−1) at 0.88 eV. That puts (0/−1) 1.88 eV below HSE06's conduction-band bottom. That study's energy at a charge of 0 isn't plain r²SCAN's, whose self-interaction tends to spread a carrier. The trapped hole's energy is taken from its orbital, as calculated in the same structure without that carrier.", "At a charge of −1, it has 4 Te at 2.82 Å, where Mg had 4 Te at 2.78 Å. At a charge of 0, with one unpaired electron and 76% of the atoms' spin on four Te and one Ag, it has 4 Te at 2.80 Å, where Mg had 4 Te at 2.78 Å. At a charge of +1, with two unpaired electrons and 74% of the atoms' spin on four Te and one Ag, it has 4 Te at 2.77 to 2.83 Å, where Mg had 4 Te at 2.78 Å.", "The defect's own relaxation in DD-RSH-CAM gained 0.28 eV at +3, 0.04 eV at +2, 0.02 eV at +1, 0.01 eV at 0 and 0.01 eV at −1. With self-interaction taken out, the study in r²SCAN traps a hole 0.88 eV from the valence-band top, at a charge of 0. Methods can differ by half an eV or more on such a carrier, even on one structure.", "Of that relaxation, 0.09 eV is the correction for the cell's size, mostly for the ions' polarisation beyond it. The motion and its forces are only those within the cell. By the forces that set off that motion, the phonons' mean energy is 21 meV, and so the Huang–Rhys factor is 11. That makes the band 0.17 eV wide at half its height in the cold, and 0.27 eV at 300 K. The two states' parabolas cross 6.0 eV up, which is the classical barrier to capture without light. Any error in DD-RSH-CAM's gap passes into these energies. Stiff modes rule the phonons' mean energy, so the Huang–Rhys factor is a lower bound. This isn't the light of a transition within Ag's own d or f shells, which wasn't calculated. This hybrid's light, as it's calculated here, wasn't checked against measurement.", "Where Ag has a partly filled d or f shell, its levels are less sure, since its starting structures and spins come from semilocal functionals, and a hybrid too can misplace such a shell.", "The search can miss holes that are trapped on separate anions, and the hybrid was given a further start for them only where its notes say so, on one choice of atoms. So a state with several holes may lie lower than any here, by some tenths of an eV or more, which would move or add levels on the valence band's side."]}, "run_times": ["HSE06 single point, with a search for lower states, in our DFT code, 2 runs (48 atoms): 176 to 219 s each on 8 vCPUs (AMD EPYC, Intel Xeon).", "HSE06 relaxation, with a search for lower states, in our DFT code, 9 runs (48 atoms): 130 to 2,737 s each on 8 vCPUs (AMD EPYC, Intel Xeon).", "HSE06 band edges of the host in our DFT code, 2 runs (8 atoms): 9 to 11 s each on 16 vCPUs (AMD EPYC).", "HSE06 relaxation of the host's own cell in our DFT code (8 atoms): 12 s on 8 vCPUs (Intel Xeon).", "DD-RSH-CAM single point, with a search for lower states, in our DFT code, 2 runs (48 atoms): 207 to 329 s each on 8 vCPUs (AMD EPYC, Intel Xeon).", "DD-RSH-CAM relaxation, with a search for lower states, in our DFT code, 11 runs (48 atoms): 253 to 5,333 s each on 8 vCPUs (AMD EPYC, Intel Xeon).", "DD-RSH-CAM band edges of the host in our DFT code, 2 runs (8 atoms): 10 to 13 s each on 16 vCPUs (AMD EPYC).", "DD-RSH-CAM relaxation of the host's own cell in our DFT code (8 atoms): 51 s on 8 vCPUs (Intel Xeon).", "HSE06 single point of a reference in our DFT code, 2 runs (1 to 2 atoms): 9 to 37 s each on 8 vCPUs (AMD EPYC, Intel Xeon).", "r²SCAN+rVV10 single point, with a search for lower states, in our DFT code, 4 runs (48 atoms): 72 to 252 s each on 8 vCPUs (Intel Xeon).", "r²SCAN+rVV10 single point of a reference in our DFT code, 2 runs (1 to 2 atoms): 4 to 7 s each on 8 vCPUs (AMD EPYC, Intel Xeon)."]}